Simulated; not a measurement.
{"formula": "Fe4Ir5Ga", "space_group": "P4/mmm", "property": "magnetic ground state among collinear orders", "method": {"name": "r²SCAN", "program": "dft", "known_error": "On metals of V to Ni other than oxides and halides in our tests, it told rightly whether a magnet has a net moment or is an antiferromagnet in 82 of 96, made strong magnets' net moments 14% too large on average, and gave moments to 13 of 22 that have no magnetic order. Its competing phases and elements may have used any of our builds. Put on one zero, their energies agreed within 0.13 meV per atom in nine of ten, but about one magnetic run in fifty ended in another state."}, "notes": ["The moments are spins alone, and a site's is that within a sphere whose radius is about 0.4 of its atom's shortest bond.", "A label such as Fe1 counts that element's sites, in the structure's order.", "The values with spin–orbit coupling rest on a further run, with no atom moved and the spins started along c. All the others leave it out.", "r²SCAN puts the magnetic metals Cr, Fe and Co too low in energy beside many of their compounds, so one that has been made can seem unstable, most of all where that element is among its competing phases.", "Plain r²SCAN's moments in the antiferromagnetic metals that we tested were about right where the measured ones are large, but 1 to 2 μB too high where those are about 2 μB or less. Plain r²SCAN also gives moments, small or large, to many metals that have no magnetic order."], "caution": "Some of these results are doubtful; see the notes after them.", "structure": {"cell": {"a": 2.998, "c": 14.997}, "sites": [["Fe", "2g", 0, 0, 0.0992], ["Fe", "2g", 0, 0, 0.2974], ["Ir", "1c", 0.5, 0.5, 0], ["Ir", "2h", 0.5, 0.5, 0.199], ["Ir", "2h", 0.5, 0.5, 0.4], ["Ga", "1b", 0, 0, 0.5]], "relaxed_in": "r²SCAN", "starting_structure": "a calculated one from the Alexandria database"}, "values": {"magnetic_order": "antiferromagnetic", "kind_of_order_is_decided_in_this_method": true, "net_moment_μB_per_formula_unit": 0.0, "site_moments_μB": {"Fe1": [3.34, -3.34], "Fe2": [3.39, -3.39]}, "with_spin_orbit": {"sizes_of_spin_moments_μB": {"Fe": 3.35}}, "without_it_on_the_same_k_points": {"sizes_of_spin_moments_μB": {"Fe": 3.37}}, "list_of_orders": [{"order": "the ground state's order (spins opposed in all of the Fe1–Fe1 pairs at 3.01 Å, all of the Fe1–Fe2 pairs at 3.02 Å and none of the Fe2–Fe2 pairs at 6.04 Å)", "energy_meV_per_magnetic_atom": -82}, {"order": "spins opposed in all of the Fe1–Fe1 pairs at 3.01 Å, all of the Fe1–Fe2 pairs at 3.02 Å and all of the Fe2–Fe2 pairs at 6.04 Å", "energy_meV_per_magnetic_atom": -80}, {"order": "spins opposed in 1/5 of the Fe1–Fe1 pairs at 3.01 Å, all of the Fe1–Fe2 pairs at 3.02 Å and none of the Fe2–Fe2 pairs at 6.04 Å", "energy_meV_per_magnetic_atom": -39}, {"order": "parallel spins", "energy_meV_per_magnetic_atom": 0}]}, "ground_state": {"method": "r²SCAN", "program": "dft", "energy_above_hull_meV_per_atom": 14}, "notes_on_the_results": {"notes": ["By their coarse meshes of k-points, the list's energies can be several meV off.", "The crystal's relaxation moved far from the starting structure.", "Spins are opposed in all of the Fe1–Fe2 pairs at 2.97 Å and in all of the Fe1–Fe1 pairs at 2.98 Å.", "This is the lowest state found from 34 collinear starts. The list's distances and energies, per Fe, are from rougher runs with fewer k-points, on the structure relaxed from parallel spins. With the two compared states relaxed and with the full k-points, this state lies 96 meV per Fe below parallel spins. The list leaves out further states, from −28 up."]}}